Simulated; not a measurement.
{"what": "The passage of one Cu atom through monolayer GaSe with no defect.", "series": ["Metals through monolayer GaSe with no defect (the metal changes)", "Cu through openings in monolayer GaSe (the opening changes)", "Cu through sheets with no defect (the sheet changes)"], "method": "Plane-wave PAW DFT in our DFT code, with a smooth cutoff about 450 eV, Gaussian smearing of 0.01 eV, a dipole correction and a search for lower electronic states at each minimum and top. Structures, and every value that names no other method, are from r²SCAN+rVV10 on Γ alone, at its own lattice constant. The values of HSE06+rVV10, rev-vdW-DF2, RPBE are single points at those structures, and not their own minima or saddles. HSE06's rVV10 has our DFT code's own fitted damping. RPBE has no dispersion. Each value under energies includes the change that r²SCAN+rVV10 gave on a Γ-centred 3×3 k-mesh. The periodic cell is neutral, with one guest, and the sheet free-standing, with no substrate, metal film or field. Energies are static, with no zero-point or thermal terms, and with collinear spin and no spin–orbit coupling.", "search": "The learned potential PET-MAD-S 1.6 proposed the structures: it dropped the atom on up to ten spots of each face (or of one, where they're alike) and put it at 16 random places in the sheet, all within 2.8 Å of the cell's middle, and relaxed 4 ways through, of which 1 had its minima relaxed in DFT. The minima and tops given here were then relaxed in r²SCAN+rVV10, with every atom free and the cell fixed, the tops by a climbing elastic band. The atom was also dropped on any of the usual sites that those lacked in r²SCAN+rVV10 itself. The path is the lowest over all those hops, which may be joined through copies by symmetry. Hops that looked far lower than the highest weren't climbed. No path was tried on which the atom stays behind in place of one of the sheet's, so a lower route may exist. The landings and the path were chosen on the coarser k-mesh. In choosing the deepest minimum, one more within 0.15 eV of the lowest was also compared on the finer one.", "lab_check": "The barriers are unchecked, as we found no measured one for a metal's passage through a known opening. Against related measurements, mostly on supported sheets or bulk crystals, r²SCAN+rVV10 missed two of our marks. Taking a top under the free atom's energy plus 0.3 eV as passable, it gave 4 of 5 reported outcomes (3 of them inferred with DFT's help), but not the only one that was blocked, Au at bilayer silica. For K on graphene it gave a binding 46% (0.46 eV) stronger, and a height just over 7% lower, than those on graphite, against marks of 25% and 7%. It met our marks on 6 bond lengths in graphene's holes (1.2% off on average; 4 are EXAFS fits of N-doped carbon powders) and on adatoms' sites and magnetism (5 of 6 right, but not Co's site).", "known_errors": "The search can miss a lower path or minimum. A second one, with other random starts and twice the effort, moved 5 of 58 random cases' barriers by over 0.1 eV: one down by 0.4 eV (53%), and four up by 8 to 14%. Another learned potential led DFT to a barrier over 0.1 eV lower in 2 of 27 (by 4 to 5%), and to such a deeper minimum in 1 of 28 (by 7% of its binding). Cells about twice as large moved 10 barriers by 0.05 eV on average (1.5% of their mean, but 45% of the smallest), and their binding energies by up to 7%, though the cases that depend most on the k-mesh weren't among them. In 4 cases VASP, on the same structures, differed by up to 0.02 eV in the barrier (at most 8%) and up to 0.13 eV in the binding energy (29% of that one).", "definitions": "A minimum counts if the guest has pulled none of the sheet's atoms from its place, or else only where no other was found. A landing is the lowest such one that an atom dropped from that side relaxed into, which can lie within the sheet, or at which the proposed paths stopped at over 2.9 Å from the middle on that side, if the way from there has the same top. A barrier is the path's top over that landing, so it leaves out the energy to get away again afterwards. The binding energy is the free atom's and the empty sheet's, less that of the deepest minimum that counts, which needn't lie on the path. A height is over the sheet's middle plane, as that lies about the atom. The solid metal is fcc Cu. An atom is out of its place if it has lost over half of its bonds or, except at a landing, if the guest has taken its site. Such exchanges weren't searched for, and can lie much deeper.", "empty_sheet": {"cell": "Ga32Se32", "unstrained_lattice_constant_A": 3.751, "faces_are_alike": true, "widest_straight_channel_radius_to_the_nuclei_A": 2.17, "cell_moment_muB": {"r²SCAN+rVV10": 0.0, "HSE06+rVV10": 0.0, "rev-vdW-DF2": 0.0, "RPBE": 0.0}, "highest_filled_and_lowest_empty_level_from_the_upper_vacuum_eV": {"r²SCAN+rVV10": [-6.15, -3.47], "HSE06+rVV10": [-6.45, -3.37]}}, "free_atom_moment_muB": {"r²SCAN+rVV10": 1.0, "HSE06+rVV10": 1.0, "rev-vdW-DF2": 1.0, "RPBE": 1.0}, "outcome": "A trap lies on the path, out of which the atom has to climb about 0.7 eV in r²SCAN+rVV10, more than the barrier from above.", "energies": {"barrier_from_above_eV": {"r²SCAN+rVV10": 0.27, "HSE06+rVV10": 0.46, "rev-vdW-DF2": 0.39, "RPBE": 0.55}, "binding_energy_eV": {"r²SCAN+rVV10": 1.84, "HSE06+rVV10": 1.41, "rev-vdW-DF2": 1.35, "RPBE": 0.75}, "top_over_the_free_atom_eV": {"r²SCAN+rVV10": -0.83, "HSE06+rVV10": -0.34, "rev-vdW-DF2": -0.58, "RPBE": 0.09}, "top_over_the_deepest_minimum_eV": {"r²SCAN+rVV10": 1.01, "HSE06+rVV10": 1.06, "rev-vdW-DF2": 0.77, "RPBE": 0.84}, "deepest_minimum_over_the_solid_metal_eV": {"r²SCAN+rVV10": 2.3}, "top_over_the_solid_metal_eV": {"r²SCAN+rVV10": 3.31}}, "agreement": {"barrier_from_above": "The 4 functionals span 0.28 eV (104% of r²SCAN+rVV10's value), and agree on the sign.", "binding_energy": "The 4 functionals span 1.09 eV (59% of r²SCAN+rVV10's value), and agree on the sign.", "top_over_the_free_atom": "The 4 functionals span 0.92 eV (111% of r²SCAN+rVV10's value), and differ in sign."}, "landing_from_above": {"height_A": 3.64, "nearest_neighbours_A": {"Se": [2.47, 2.47, 2.47]}, "guest_hirshfeld_moment_muB": 0.26, "guest_bader_charge_e": 0.28, "largest_move_of_a_sheet_atom_A": 0.06, "cell_moment_muB": {"r²SCAN+rVV10": 1.0, "HSE06+rVV10": 1.0, "rev-vdW-DF2": 1.0, "RPBE": 1.0}, "highest_filled_and_lowest_empty_level_from_the_upper_vacuum_eV": {"r²SCAN+rVV10": [-4.15, -3.81], "HSE06+rVV10": [-4.1, -3.61]}}, "deepest_minimum": {"height_A": 0.12, "nearest_neighbours_A": {"Se": [2.34, 2.46], "Ga": [2.36, 2.49]}, "guest_hirshfeld_moment_muB": 0.07, "guest_bader_charge_e": 0.14, "sheet_bonds_opened": ["Ga–Se from 2.46 to 3.31 Å"], "largest_move_of_a_sheet_atom_A": 0.83, "cell_moment_muB": {"r²SCAN+rVV10": 1.0, "HSE06+rVV10": 1.0, "rev-vdW-DF2": 1.0, "RPBE": 1.0}, "highest_filled_and_lowest_empty_level_from_the_upper_vacuum_eV": {"r²SCAN+rVV10": [-4.65, -4.02], "HSE06+rVV10": [-4.83, -3.93]}}, "top_of_the_path": {"height_A": 2.4, "nearest_neighbours_A": {"Se": [2.36, 2.36, 2.36], "Ga": [2.51, 2.51, 2.51]}, "guest_hirshfeld_moment_muB": 0.11, "guest_bader_charge_e": 0.19, "largest_move_of_a_sheet_atom_A": 0.21, "cell_moment_muB": {"r²SCAN+rVV10": 1.0, "HSE06+rVV10": 1.0, "rev-vdW-DF2": 1.0, "RPBE": 1.0}, "about_the_moments": "On the finer k-mesh r²SCAN+rVV10 gives the cell 0.78 μB, so these moments, and the splitting of any levels, come partly from the coarser one.", "highest_filled_and_lowest_empty_level_from_the_upper_vacuum_eV": {"r²SCAN+rVV10": [-3.88, -3.65], "HSE06+rVV10": [-3.92, -3.51]}, "energy_of_bending_the_sheet_alone_eV": 0.48}, "path": {"about": "From above to below, in r²SCAN+rVV10, without the finer mesh. Energies count from the landing from above, and the images' include the smearing's entropy.", "steps": [{"minimum_eV": 0.0, "height_A": 3.64, "nearest_neighbours_A": {"Se": [2.47, 2.47, 2.47]}}, {"hop": "climbed", "top_eV": 0.27, "images_height_A": [3.64, 3.04, 2.4, 1.64, 1.62, 0.84, 0.0], "images_eV": [0.0, 0.14, 0.27, 0.03, 0.03, -0.12, -0.47], "images_cell_moment_muB": [1.0, 1.0, 1.0, 1.0, 1.0, 1.0, 1.0]}, {"minimum_eV": -0.47, "height_A": 0.0, "nearest_neighbours_A": {"Ga": [2.49, 2.49, 2.49, 2.49, 2.49, 2.49]}}, {"hop": "a copy of another by symmetry", "top_eV": 0.27, "images_height_A": [-0.0, -0.84, -1.62, -1.64, -2.4, -3.04, -3.64], "images_eV": [-0.47, -0.12, 0.03, 0.03, 0.27, 0.14, 0.0], "images_cell_moment_muB": [1.0, 1.0, 1.0, 1.0, 1.0, 1.0, 1.0]}, {"minimum_eV": 0.0, "height_A": -3.64, "nearest_neighbours_A": {"Se": [2.47, 2.47, 2.47]}}]}, "structures": {"about": "Cartesian positions in Å, from r²SCAN+rVV10, of the guest and of 24 of the sheet's atoms about its way.", "cell": [[15.003, 0.0, 0.0], [-7.501, 12.993, 0.0], [0.0, 0.0, 19.0]], "empty": ["Ga 0.00 2.17 1.22", "Ga 0.00 2.17 -1.22", "Se 1.88 1.08 2.37", "Se 1.88 1.08 -2.37", "Se 0.00 4.33 2.37", "Se 0.00 4.33 -2.37", "Ga 1.88 -1.08 1.22", "Ga 1.88 -1.08 -1.22", "Se 3.75 -2.17 2.37", "Se 3.75 -2.17 -2.37", "Ga 3.75 2.17 1.22", "Ga 3.75 2.17 -1.22", "Se -3.75 -2.17 2.37", "Se -3.75 -2.17 -2.37", "Ga -3.75 2.17 1.22", "Ga -3.75 2.17 -1.22", "Se -1.88 1.08 2.37", "Se -1.88 1.08 -2.37", "Ga 0.00 -4.33 1.22", "Ga 0.00 -4.33 -1.22", "Ga -1.88 -1.08 1.22", "Ga -1.88 -1.08 -1.22", "Se 0.00 -2.17 2.37", "Se 0.00 -2.17 -2.37"], "landing_from_above": ["Cu 0.00 0.00 3.66", "Ga 0.00 2.18 1.23", "Ga 0.00 2.16 -1.21", "Se 1.85 1.07 2.43", "Se 1.88 1.08 -2.35", "Se 0.00 4.34 2.38", "Se 0.00 4.33 -2.36", "Ga 1.89 -1.09 1.23", "Ga 1.87 -1.08 -1.21", "Se 3.76 -2.17 2.38", "Se 3.75 -2.16 -2.36", "Ga 3.78 2.18 1.22", "Ga 3.77 2.18 -1.22", "Se -3.76 -2.17 2.38", "Se -3.75 -2.16 -2.36", "Ga -3.78 2.18 1.21", "Ga -3.77 2.18 -1.23", "Se -1.85 1.07 2.43", "Se -1.88 1.08 -2.35", "Ga 0.00 -4.37 1.22", "Ga 0.00 -4.36 -1.22", "Ga -1.89 -1.09 1.23", "Ga -1.87 -1.08 -1.21", "Se 0.00 -2.14 2.42", "Se 0.00 -2.17 -2.35"], "deepest_minimum": ["Cu -0.55 -1.84 0.09", "Ga -0.01 2.12 1.21", "Ga 0.00 2.14 -1.22", "Se 1.88 1.08 2.38", "Se 1.89 1.07 -2.37", "Se 0.02 4.31 2.35", "Se 0.02 4.32 -2.36", "Ga 1.96 -1.10 1.27", "Ga 1.98 -1.06 -1.17", "Se 3.81 -2.19 2.42", "Se 3.78 -2.19 -2.38", "Ga 3.76 2.16 1.22", "Ga 3.76 2.17 -1.21", "Se -3.79 -2.18 2.44", "Se -3.84 -2.20 -2.51", "Ga -3.74 2.17 1.22", "Ga -3.75 2.17 -1.21", "Se -1.88 1.13 2.44", "Se -1.89 1.18 -2.51", "Ga 0.06 -4.40 1.27", "Ga 0.04 -4.43 -1.17", "Ga -2.57 -0.68 0.98", "Ga -2.13 -0.94 -1.41", "Se 0.05 -2.20 2.32", "Se 0.06 -2.20 -2.27"], "top_of_the_path": ["Cu 0.00 0.00 2.46", "Ga 0.00 2.21 1.27", "Ga 0.00 2.17 -1.16", "Se 2.04 1.18 2.45", "Se 1.87 1.08 -2.31", "Se 0.00 4.37 2.41", "Se 0.00 4.32 -2.35", "Ga 1.91 -1.10 1.27", "Ga 1.88 -1.09 -1.16", "Se 3.78 -2.18 2.41", "Se 3.74 -2.16 -2.35", "Ga 3.87 2.24 1.17", "Ga 3.79 2.19 -1.25", "Se -3.78 -2.18 2.41", "Se -3.74 -2.16 -2.35", "Ga -3.87 2.24 1.17", "Ga -3.79 2.19 -1.25", "Se -2.04 1.18 2.45", "Se -1.87 1.08 -2.31", "Ga 0.00 -4.48 1.17", "Ga 0.00 -4.37 -1.25", "Ga -1.91 -1.11 1.27", "Ga -1.88 -1.09 -1.16", "Se 0.00 -2.36 2.45", "Se 0.00 -2.16 -2.31"]}, "run_times": ["relaxation with r²SCAN+rVV10 in our DFT code (4 atoms): 10 s on 8 vCPUs (AMD EPYC).", "starting structures, relaxed by the learned potential PET-MAD-S 1.6 (64 atoms): 26 s on 4 vCPUs (AMD EPYC).", "r²SCAN+rVV10 relaxations in our DFT code, with searches for lower electronic states, 14 runs (64 to 65 atoms): 45 to 258 s each on 16 vCPUs (AMD EPYC).", "a search for resting places and paths, by the learned potential PET-MAD-S 1.6 (65 atoms): 248 s on 8 vCPUs (Intel Xeon).", "r²SCAN+rVV10 climbing elastic band in our DFT code, with a search for lower electronic states at its top, 3 runs (65 atoms): 602 to 1,602 s each on 16 vCPUs (AMD EPYC).", "single points in our DFT code, with searches for lower electronic states, by r²SCAN+rVV10, rev-vdW-DF2, RPBE, 6 runs (1 to 65 atoms): 31 to 959 s each on 16 vCPUs (AMD EPYC, Intel Xeon).", "HSE06+rVV10 single point in our DFT code, started from r²SCAN+rVV10's, with searches for lower electronic states, 5 runs (1 to 65 atoms): 22 to 28 s each on one H200.", "single points in our DFT code, with searches for lower electronic states, by r²SCAN+rVV10 (64 atoms): 29 s on 16 vCPUs (AMD EPYC).", "r²SCAN+rVV10 relaxation of the solid metal in our DFT code (1 atoms): 8 s on 8 vCPUs (AMD EPYC)."]}